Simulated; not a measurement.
{"formula": "PtSO4", "space_group": "C2/c", "property": "band gap", "method": {"name": "HSE06, without phonons or spin–orbit coupling, but for the values that name the coupling", "program": "dft", "known_error": "We have no test on such crystals, and in our tests on nine compounds of Pd, Pt or Ir without moments, none an oxide, fluoride or chloride, HSE06 missed the measured gap by 0.3 eV on average, either way."}, "notes": ["If this gap lies between the filled and the empty d levels of Pt, excitations within that shell can absorb light far below it.", "The change that spin–orbit coupling makes to the gap is from HSE06 made self-consistent with it.", "Coordinates of k are in the reciprocal axes of the conventional cell."], "caution": "The crystal's structure or ground state is in some doubt; see the notes after the results.", "values": {"band_gap_eV": 3.66, "gap_type": "direct", "valence_top_at": "zone-boundary point k = (0, 1, 0)", "conduction_bottom_at": "zone-boundary point k = (0, 1, 0)", "least_direct_gap_eV": 3.66, "band_gap_with_spin_orbit_eV": 3.56, "least_direct_gap_with_spin_orbit_eV": 3.56}, "structure": {"cell": {"a": 6.806, "b": 7.09, "c": 7.468, "beta": 107.97}, "sites": [["Pt", "4c", 0.25, 0.25, 0], ["S", "4e", 0, 0.073, 0.25], ["O", "8f", 0.0041, 0.1915, 0.0873], ["O", "8f", 0.1921, 0.0419, 0.8054]], "relaxed_in": "r²SCAN", "starting_structure": "a calculated one, made by putting other elements into a structure from the Materials Project or the Crystallography Open Database and relaxing it with the learned potential PET-OMat"}, "ground_state": {"method": "r²SCAN", "program": "dft", "energy_above_hull_meV_per_atom": 25, "band_gap_eV": 2.24, "band_gap_with_spin_orbit_eV": 2.09, "magnetic_order": "none"}, "notes_on_the_results": {"notes": ["The remaining notes are on the crystal's structure and ground state.", "The crystal lies 25 meV per atom above another structure of this formula, one from OQMD in space group P4_2/m."]}, "run_times": {"this_property": ["HSE06 single point with band energies, 2 runs (12 atoms): 14 s (30 k-points, bands at 1 k-point) and 24 s (60 k-points, bands at 3 k-points) on 16 vCPUs (AMD EPYC).", "HSE06+SOC single point with band energies (12 atoms, 30 k-points, bands at 1 k-point): 91 s on 16 vCPUs (AMD EPYC).", "Together these used 34 vCPU-minutes."]}}